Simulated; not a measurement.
{"formula": "AlAsS4", "space_group": "I-4", "property": "Bader charges", "method": {"name": "r²SCAN+rVV10, with Bader's analysis of the density", "program": "our DFT code", "known_error": "In our tests on over 100 crystals, our DFT code's and VASP's mean charges of an element differed by 0.01 e in the median, and by about 0.3 e at most, in perchlorates, where our DFT code's match a calculation with all the electrons."}, "notes": ["A Bader charge is not an oxidation state: in a salt it's usually smaller, and in an alloy it also counts how the atoms share the space.", "Our own script averages the atoms' charges, and gives any maximum of the density on a bond between two like atoms of a non-metal or metalloid to those atoms.", "The remaining notes are on the crystal's structure and ground state.", "The gap in r²SCAN+rVV10 is typically 20 to 30% too narrow, by our tests."], "values": {"mean_charges_e": {"Al": 2.33, "As": 1.19, "S": -0.88}, "mean_basin_volumes_Å3": {"Al": 5.3, "As": 14.1, "S": 30.2}}, "structure": {"cell": {"a": 5.581, "c": 8.996}, "sites": [["Al", "2a", 0, 0, 0], ["As", "2c", 0, 0.5, 0.25], ["S", "8g", 0.235, 0.2663, 0.1214]], "relaxed_in": "r²SCAN+rVV10", "starting_structure": "a calculated one from the Alexandria database"}, "ground_state": {"method": "r²SCAN+rVV10", "program": "our DFT code", "energy_above_hull_meV_per_atom": 80, "magnetic_order": "none"}, "run_times": {"this_property": ["Our DFT code, r²SCAN+rVV10 single point with Bader charges (6 atoms, 300 k-points): 30 s on 4 vCPUs (Intel Xeon)."]}}